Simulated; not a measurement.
{"formula": "Sc2O2Se", "space_group": "P6_3/mmc", "property": "spin–orbit splittings at the band edges", "method": {"name": "r²SCAN with spin–orbit coupling", "program": "dft", "known_error": "In our tests on 11 semiconductors with no atom heavier than tellurium, r²SCAN's split-off energies were typically 5% under the measured ones (in Carrier and Wei, arXiv:cond-mat/0403409), while its gaps are usually too narrow, and its spin splittings have had only one test against measurement (Sakano et al., arXiv:1205.3005)."}, "notes": ["The bands, and so the gap, were made self-consistent with spin–orbit coupling, with no atom moved.", "The crystal has an inversion, which with time reversal keeps every level twofold, so no band's spins are split.", "The remaining notes are on the crystal's structure and ground state.", "The gap in r²SCAN is typically 20 to 30% too narrow, by our tests."], "caution": "The crystal's structure or ground state is in some doubt; see the notes after the results.", "values": {"r²SCAN_gap_without_the_coupling_eV": 1.48, "r²SCAN_gap_with_the_coupling_eV": 1.35, "valence_top_at": "Γ", "conduction_bottom_at": "K", "valence_spin_splitting_meV": 0, "valence_spin_splitting_coefficient_α_eV_Å": 0, "conduction_spin_splitting_meV": 0, "conduction_spin_splitting_coefficient_α_eV_Å": 0}, "structure": {"cell": {"a": 3.581, "c": 12.879}, "sites": [["Sc", "4f", "1/3", "2/3", 0.1022], ["O", "4f", "1/3", "2/3", 0.5633], ["Se", "2b", 0, 0, 0.25]], "relaxed_in": "r²SCAN", "starting_structure": "a calculated one, made by putting other elements into a structure from the Materials Project or the Crystallography Open Database and relaxing it with the learned potential PET-OMat"}, "ground_state": {"method": "r²SCAN", "program": "dft", "energy_above_hull_meV_per_atom": 0, "magnetic_order": "none"}, "notes_on_the_results": {"notes": ["Without the coupling, neither edge is a threefold level that lies clear of the other bands, so no split-off energy is given.", "The remaining notes are on the crystal's structure and ground state.", "Learned potentials relaxed some other structures of this formula and put them higher, and DFT didn't calculate them, so one may still be lower."]}, "run_times": {"this_property": ["r²SCAN+SOC single point with band energies (10 atoms, 98 k-points, with a search for the band edges over many further k-points): 7 s on 16 vCPUs (AMD EPYC)."]}}